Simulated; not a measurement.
{"fragment": "Ni(CH2CHCH2)2", "formula": "NiC6H10", "covered_by": "CH3*, 6 in the cell, or 5.2 a nm²", "face": "NiSi(111)", "about": "Part of a network of reactions for the thermal atomic layer deposition of NiSi on itself. The slab was cut from the crystal at rev-vdW-DF2's lattice (a = 5.156, b = 3.364, c = 5.600 Å), and is 8.2 Å thick, with its lowest 57% of atoms held and Ni and Si outermost. In rev-vdW-DF2 it had the lowest surface energy, by only 1 to 3%, of 39 endings of 9 low-index faces that aren't polar, each in its smallest cell, at chemical potentials midway between those of the film's equilibria with its two neighbouring solids. In rev-vdW-DF2's tests of this slab with Cl, CO and an adatom, a finer k-mesh than the energies' moved an energy of adsorption by up to 0.01 eV (0.8%), a wider cell (where the site was the same) by 0.009 eV (0.7%), and more held layers by 0.03 eV (2.3%), where the percentages are of those energies' mean size.", "method": "Plane-wave PAW DFT in our DFT code. rev-vdW-DF2 made the structures and vibrations, from starts that learned potentials proposed, and r²SCAN+rVV10, optB88-vdW and RPBE are single points on those structures. optB88-vdW is close kin to rev-vdW-DF2, so their agreement shows little. RPBE has no dispersion, so it binds large fragments too weakly, to the slab and to each other. A star marks what is adsorbed. Energies are electronic, with no zero-point energy unless they say so. PET-MAD ran with D3 dispersion. The slab is Ni42Si48, with its lowest 51 atoms held, in a cell of 1.16 nm² by 27.5 Å, with a dipole correction. Its k-mesh is 2×2 shifted for structures and 3×3 shifted for energies, which are extrapolated from a Gaussian smearing of 0.2 eV. Each energy had a search for lower electronic states. rev-vdW-DF2's also tested for a magnet, and the other methods have spin only where it found one. In a bond or a structure the slab's atoms are marked (s) and the layer's (l), and z is from the slab's highest atom under the layer alone. Atoms count as bonded within 1.22 times the sum of their covalent radii plus 0.1 Å, and hollows of different stacking aren't told apart. Wavenumbers are with the slab held still, so by the reduced mass the stretch of a bond to one of its atoms is too low, by up to about half where that atom is much the lighter. The layer is held still too, so the stretch of a heavy atom's bond to one of its light atoms can be several times too low. The layer's copies are spectators, and whatever the equation names is added to them. Every structure has that same count, which stay whole on the slab but are arranged anew, and its energy is taken against the layer alone, as its own search arranged it, which needn't be the lowest way. What is added can squeeze the spectators into the rest of a small cell, which can cost more than on a wide face at this coverage. Only a metal atom that is added, bare or in a complex, may bond to spectators, and not if one of its ligands is their like. Any other bond to one counts as another species, and so as another step. Whether such a layer would form, or last at a process's temperature, isn't tested here.", "the_layer_alone_in_rev-vdW-DF2": {"copies_by_their_bonds": {"C to 1 Si": 6}}, "known_errors": ["Against 9 binding energies of H, O and small molecules on Ru, Rh and Ir, derived from measurements, the mean absolute error was 0.33 eV (29% of the mean size) in rev-vdW-DF2, 0.49 (43%) in r²SCAN+rVV10, 0.33 (29%) in optB88-vdW and 0.29 (25%) in RPBE. In rev-vdW-DF2, all of them were too strong. RPBE's error is mostly that of NH₃ and two alkanes, which it binds too weakly or not at all. In rev-vdW-DF2, 7 differences between them of over 0.2 eV (0.61 on average) were 25% off, and 100% had the right sign. So rev-vdW-DF2 missed our pass mark (0.2 eV and 25%, with differences under 50% off and 85% right in sign). Trends between faces are barely tested. No measured case had a halogen, a precursor or a large ligand, or was on Mo or a compound.", "In all 26 whole reactions that were checked against tabulated enthalpies (of metal halides, carbonyls and RuO₄), all four methods put the way from the gaseous precursor to the film too far uphill, by a mean 1.6 to 1.9 eV a molecule (47% to 57% of the mean size). Their spread doesn't show this error, and how it's shared among the steps is unknown.", "That check is of clean faces. Among spectators only two values were checked, water's binding among O on Ru and CO's barrier to burning among O on Rh (with 0.44 of a layer, against the measured 0.5), and the mean absolute error was 0.18 eV (20% of the mean size) in rev-vdW-DF2, 0.33 (37%) in r²SCAN+rVV10, 0.18 (21%) in optB88-vdW and 0.27 (30%) in RPBE. These are too few for a pass.", "A lower arrangement may exist. A fragment that is no step's reactant has seldom had such a start.", "Of 161 random states and tops on covered faces, a search twice as long from another seed found one lower by over 0.1 eV for 29 (18%), by 1.12 eV at most, and only a higher one for 25. It found one for 1 of the 2 that had none.", "In 14 random cases with no spin in the narrower cells, VASP's r²SCAN+rVV10 gave the saddles' heights over their two ends within 0.008 eV of this program's on average (1.0% of their mean size), and 0.04 eV at worst."], "search": "The learned potential PET-MAD relaxed 56 starts, and then 32 changes to the lowest. The starts brought the free molecule down onto the layer or into a hole in it, or took its poses from the clean face, so a lower form may lie behind a barrier. Another learned potential relaxed the lowest again. DFT relaxed 4 of the proposed structures.", "reaction": "Ni(CH2CHCH2)2(g) → Ni(CH2CHCH2)2*", "its_energy_eV": {"covered": {"rev-vdW-DF2": -0.48, "r²SCAN+rVV10": -0.55, "optB88-vdW": -0.65, "RPBE": 0.35, "range": "1.00 eV, 197% of their mean size (0.17 eV without RPBE)", "signs": "differ, but only by RPBE's"}, "clean": {"rev-vdW-DF2": -3.2, "r²SCAN+rVV10": -3.56, "optB88-vdW": -3.25, "RPBE": -1.78}}, "rise_from_the_clean_face_eV": {"rev-vdW-DF2": 2.73, "r²SCAN+rVV10": 3.01, "optB88-vdW": 2.6, "RPBE": 2.13, "range": "0.88 eV, 34% of their mean size (0.41 eV without RPBE)", "signs": "agree"}, "entrance": "PET-MAD pressed the molecule through the layer onto the slab and lifted it off in several ways, and DFT relaxed only the highest point of the lowest one or two, with the height of its centre held and springs that keep its bonds from stretching far, which can raise it. A point whose layer then moved by over 0.8 Å is passed over, so the easiest way in may be lower. It lay 4.3 Å from the slab, and at 0.48 eV against the free molecule in rev-vdW-DF2. It was still 1.4 Å above the layer there, so that energy probably comes from bending the molecule or rearranging the layer, which weren't told apart. It may be a real cost of getting ready to bind, or may be the search's. The layer moved by up to 0.3 Å in that relaxation, so a point further in may lie higher.", "in_rev-vdW-DF2": {"bonded": "it lies clear of the slab", "bonded_on_the_clean_face": "Ni to 2 Ni and 1 Si; C to 1 Si (×2)", "bonds_to_the_slab_Å": "none, and the nearest contact is 3.42 Å", "own_bonds_Å": {"Ni1–C2": 2.01, "Ni1–C5": 1.97, "C2–C5": 1.41, "Ni1–C7": 2.01, "C5–C7": 1.42, "Ni1–C10": 2.01, "Ni1–C13": 1.96, "C10–C13": 1.42, "Ni1–C15": 2.01, "C13–C15": 1.42}, "bader_charge_e": 0.0, "bader_charges_e": {"Ni1": 0.51, "C2": -0.14, "C5": -0.08, "C7": -0.15, "C10": -0.15, "C13": -0.09, "C15": -0.15}, "work_function_eV": {"the_layer_alone": 4.12, "with_it": 4.03}, "wavenumbers_cm-1": "26 37 43 49 58 78 115 139 151 327 376 380 396 408 453 480 504 674 713 749 763 836 872 879 894 895 900 959 984 1004 1008 1203 1205 1208 1208 1374 1379 1445 1450 1478 1487 2987 3000 3011 3016 3021 3031 3098 3102 3107 3108", "to_the_nearest_spectators_Å": ["H16–H(l) 2.51", "H11–H(l) 2.65", "C10–H(l) 2.77"], "structure_Å": "Ni1 0.00 0.00 4.62; C2 -0.70 1.62 5.59; H3 -0.28 1.45 6.59; H4 -0.60 2.63 5.20; C5 -1.74 0.79 5.09; H6 -2.34 1.16 4.25; C7 -1.76 -0.59 5.38; H8 -2.46 -1.24 4.85; H9 -1.44 -0.96 6.36; C10 1.79 0.57 3.90; H11 1.52 0.90 2.89; H12 2.46 1.24 4.44; C13 1.75 -0.80 4.24; H14 2.30 -1.14 5.12; C15 0.74 -1.63 3.70; H16 0.41 -1.49 2.66; H17 0.61 -2.64 4.09; H(l) -1.58 -2.99 2.37; H(l) 3.64 2.15 1.91; H(l) 3.79 -0.29 2.18"}, "notes": ["Ni(CH2CHCH2)2* is bound differently on the clean face (Ni to 2 Ni and 1 Si; C to 1 Si (×2)), so the two faces' values are of unlike states."], "run_times": ["a search for a fragment's layers with the learned potential PET-MAD (154 atoms): 2,962 s on 16 vCPUs (AMD EPYC).", "anneals by molecular dynamics, and relaxations with a learned potential, and not DFT (114 atoms): 121 s on one shared H100.", "relaxations with a learned potential, and not DFT, 2 runs (114 to 131 atoms): 1 to 2 s each on one shared H100.", "rev-vdW-DF2 relaxation of a slab in our DFT code, 8 runs (114 to 131 atoms): 107 to 365 s each on 16 vCPUs (AMD EPYC, Intel Xeon).", "rev-vdW-DF2 single point on a slab in our DFT code, with a search for lower electronic states, 7 runs (114 to 131 atoms): 38 to 1,307 s each on 16 vCPUs (AMD EPYC, Intel Xeon).", "a search for a fragment's poses with the learned potential PET-MAD (107 atoms): 1,981 s on 16 vCPUs (AMD EPYC).", "a search for a fragment's poses among spectators with the learned potential PET-MAD (131 atoms): 1,314 s on 16 vCPUs (Intel Xeon).", "r²SCAN+rVV10 single point on a slab in our DFT code, with a search for lower electronic states, 4 runs (114 to 131 atoms): 145 to 197 s each on 16 vCPUs (AMD EPYC).", "optB88-vdW single point on a slab in our DFT code, with a search for lower electronic states, 4 runs (114 to 131 atoms): 96 to 188 s each on 16 vCPUs (Intel Xeon).", "RPBE single point on a slab in our DFT code, with a search for lower electronic states, 4 runs (114 to 131 atoms): 59 to 106 s each on 16 vCPUs (Intel Xeon).", "rev-vdW-DF2 force constants of an adsorbate by finite differences in our DFT code, 3 runs (131 atoms): 529 to 837 s each on 16 vCPUs (AMD EPYC, Intel Xeon).", "rev-vdW-DF2 relaxation with a molecule's height held in our DFT code, with the learned potential PET-MAD choosing the steps (131 atoms): 225 s on 16 vCPUs (Intel Xeon)."]}